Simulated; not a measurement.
{"formula": "ScTiRuO6", "space_group": "P-31c", "property": "magnetic ground state among collinear orders", "method": {"name": "r²SCAN", "program": "dft", "known_error": "On insulators without a U in our tests, it told rightly whether a magnet has a net moment or is an antiferromagnet in 124 of 135, missed measured ordered moments by 0.4 μB on average, and gave an order to 9 of 22 that really have none. Its competing phases and elements may have used any of our builds. Put on one zero, their energies agreed within 0.13 meV per atom in nine of ten, but about one magnetic run in fifty ended in another state."}, "notes": ["The moments are spins alone, and a site's is that within a sphere whose radius is about 0.4 of its atom's shortest bond. That holds only a third to three quarters of a 4d or 5d ion's spin."], "caution": "Some of these results are doubtful; see the notes after them.", "values": {"magnetic_order": "antiferromagnetic", "kind_of_order_is_decided_in_this_method": true, "net_moment_μB_per_formula_unit": 0.0, "site_moments_μB": {"Ru": [1.53, -1.53], "O": [0.12, -0.12]}, "list_of_orders": [{"order": "the ground state's order (spins opposed in 2/3 of the Ru–Ru pairs at 5.02 Å, 2/3 at 5.41 Å and 1/3 at 7.38 Å)", "energy_meV_per_magnetic_atom": -26}, {"order": "spins opposed in 2/3 of the Ru–Ru pairs at 5.02 Å, 2/3 at 5.41 Å and none at 7.38 Å", "energy_meV_per_magnetic_atom": -25}, {"order": "spins opposed in 2/3 of the Ru–Ru pairs at 5.02 Å, half at 5.41 Å and half at 7.38 Å", "energy_meV_per_magnetic_atom": -24}, {"order": "spins opposed in 2/3 of the Ru–Ru pairs at 5.02 Å, 1/3 at 5.41 Å and all at 7.38 Å", "energy_meV_per_magnetic_atom": -24}, {"order": "parallel spins", "energy_meV_per_magnetic_atom": 0}]}, "structure": {"cell": {"a": 5.022, "c": 9.134}, "sites": [["Sc", "2b", 0, 0, 0], ["Ti", "2c", "1/3", "2/3", 0.25], ["Ru", "2d", "2/3", "1/3", 0.25], ["O", "12i", -0.0013, 0.3467, 0.1343]], "relaxed_in": "r²SCAN", "starting_structure": "a calculated one from the Alexandria database"}, "ground_state": {"method": "r²SCAN", "program": "dft", "energy_above_hull_meV_per_atom": 13}, "notes_on_the_results": {"notes": ["By their coarse meshes of k-points, the list's energies can be several meV off.", "Spins are opposed in 2/3 of the Ru–Ru pairs at 5.02 Å and in 2/3 at 5.41 Å.", "This is the lowest state found from eight collinear starts. The list's distances and energies, per Ru, are from rougher runs with fewer k-points, on the structure relaxed from parallel spins. With the two compared states relaxed and with the full k-points, this state lies 26 meV per Ru below parallel spins. The list leaves out further states, from −13.4 up.", "By our own fit to the orders' energies, the Ru–Ru pairs at 5.02 Å favour opposed spins, yet this order has 1/3 of them parallel. So a non-collinear order, which this search leaves out, may be lower.", "Without a U, the gap in r²SCAN of a compound with moments on an open d shell can be several times too narrow.", "The ground state leaves out spin–orbit coupling, which is strong on Ru, and can change or remove the moments, and with them the order and any gap."]}}